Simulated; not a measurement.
{"formula": "Fe7Al4Ge6", "space_group": "Im-3m", "property": "band gap", "method": {"name": "HSE06, without phonons or spin–orbit coupling", "program": "dft", "known_error": "In our tests HSE06 closed several narrow gaps, of up to 0.3 eV, and an optical one of 0.75 eV. A zero can also be false where the real crystal has a lower symmetry."}, "notes": ["The remaining notes are on the crystal's structure and ground state.", "r²SCAN puts the magnetic metals Cr, Fe and Co too low in energy beside many of their compounds, so one that has been made can seem unstable, most of all where that element is among its competing phases.", "r²SCAN can give a metal moments that are too large, or that the real one lacks, and can choose the wrong order."], "structure": {"cell": {"a": 7.698}, "sites": [["Fe", "2a", 0, 0, 0], ["Fe", "12d", 0.25, 0, 0.5], ["Al", "8c", 0.25, 0.25, 0.25], ["Ge", "12e", 0.3031, 0, 0]], "relaxed_in": "r²SCAN", "starting_structure": "a calculated one from the Alexandria database"}, "values": {"band_gap_eV": 0.0}, "ground_state": {"method": "r²SCAN", "program": "dft", "energy_above_hull_meV_per_atom": 149, "band_gap_eV": 0.0, "magnetic_order": "ferrimagnetic"}, "notes_on_the_results": {"notes": ["Neither spin has a gap at the Fermi level in HSE06."]}, "run_times": {"this_property": ["HSE06 single point with band energies (17 atoms, 4×4×4 k-mesh, bands at 5 k-points, spin-polarised): 4.5 min on 16 vCPUs (AMD EPYC).", "HSE06 single point (17 atoms, 4×4×4 k-mesh, spin-polarised): 52 s on 16 vCPUs (AMD EPYC).", "Together these used 86 vCPU-minutes."]}}